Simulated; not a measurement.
{"formula": "K3Cu2Br7", "space_group": "I4/mmm", "property": "orbital make-up of the electronic states", "method": {"name": "r²SCAN+U+rVV10 (U = 3 eV on Cu), with Löwdin's projections of the states", "program": "our DFT code", "known_error": "In our tests on eleven compounds of Cr to Ni, VASP's U, which acts on other orbitals than our DFT code's, gave the d states 1 to 9 points more of the valence edge, in one made the lowest empty state another band's, and moved the d states' centre up by up to 0.4 eV and the anion's p down by up to 0.6 in the five where those were compared, while another choice of orbitals often changes a share by 10 to 60% of itself."}, "notes": ["Our DFT code projects the states on free atoms' orbitals, made orthogonal by Löwdin's method, and our own script averages over energy, so counts and shares are approximate.", "A shell's centre is the mean energy of the middle 80% of its filled states, over all its element's atoms, and its marks are the means around their 10% and 90% points. Its count includes its share of the bonds, so a formally empty shell has one too.", "Energies are from the Fermi level, and states are counted down to −12 eV, or −17 for K 3p and Br 4p. A shell may have gaps between its marks, so its centre is a mean and needn't be a level. Weight in a distant band can pull a mark far out, and the centre too.", "The U lowers the filled states of the shell that it acts on and raises the empty ones, so these figures depend on its size.", "Densities of states are of both spins, and are converged to about 5%, except beside narrow peaks and in dips. Those at the Fermi level are averaged over about 0.1 eV, so beside a steep edge they take in its tail.", "The empty d shell of K isn't projected on, though those of Ca, Sr and Ba are. So the other atoms' figures take in part of that weight, and can read up to about a fifth higher than they would beside one of those three.", "The rest of the states lies in shells that aren't named, such as most elements' outer s, or in no orbital, as between the atoms. Most metals' empty p shells aren't projected on, so their neighbours' counts and shares take in part of that weight.", "These states are calculated without spin–orbit coupling, which would split Br 4p."], "caution": "The crystal's structure or ground state is in some doubt; see the notes after the results.", "structure": {"cell": {"a": 5.085, "c": 25.925}, "sites": [["K", "2a", 0, 0, 0], ["K", "4e", 0, 0, 0.1792], ["Cu", "4e", 0, 0, 0.4013], ["Br", "2b", 0, 0, 0.5], ["Br", "4e", 0, 0, 0.3043], ["Br", "8g", 0, 0.5, 0.0933]], "relaxed_in": "r²SCAN+U+rVV10 (U = 3 eV on Cu)", "starting_structure": "a calculated one from the Alexandria database"}, "values": {"filled_shells": {"K 3p": {"electrons_per_atom": 6.0, "centre_eV": -12.63, "lower_mark_eV": -12.7, "upper_mark_eV": -12.6}, "Cu 3d": {"electrons_per_atom": 9.6, "centre_eV": -3.08, "lower_mark_eV": -4.0, "upper_mark_eV": -1.5}, "Br 4p": {"electrons_per_atom": 5.6, "centre_eV": -2.0, "lower_mark_eV": -4.2, "upper_mark_eV": -0.7}}, "states_at_the_fermi_level_per_eV_per_atom": 0.21, "mean_states_per_eV_per_atom_in_ranges_from_the_fermi_level": {"−1.5 to 0 eV": 1.02, "−0.3 to 0 eV": 0.25, "0 to 0.3 eV": 0.23, "0 to 1.5 eV": 0.11}, "shares_at_the_fermi_level_percent": {"Br 4p": 69, "Cu 3d": 29, "the rest": 3}, "states_at_the_fermi_level_per_eV_per_atom_of_its_element": {"Cu 3d": 0.36, "Br 4p": 0.25}}, "ground_state": {"method": "r²SCAN+U+rVV10", "program": "our DFT code", "energy_above_hull_meV_per_atom": 36, "magnetic_order": "none"}, "notes_on_the_results": {"notes": ["Within 1.5 eV of the Fermi level the density of states, per eV and atom and averaged over about 0.1 eV, is highest (1.82) at −1.00 eV. It stays above half of that from −2.28 to −0.78 eV, which reaches beyond those 1.5 eV. Within 1.5 eV of the Fermi level it is lowest (0.000) at the upper end of that range.", "The remaining notes are on the crystal's structure and ground state.", "The crystal comes out as a metal with its U, which suits insulators: a U favours moments, and an order of charges or orbitals that would open a gap can be missed."]}, "run_times": {"this_property": ["Our DFT code, r²SCAN+U+rVV10 single point with density of states (12 atoms, 7×7×7 k-mesh, 13×13×13 k-mesh for the density of states): 55 s on 16 vCPUs (Intel Xeon)."]}}